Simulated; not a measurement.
{"formula": "Sr2GaRhO5", "space_group": "Cmc2_1", "property": "band gap under pressure", "method": {"name": "r²SCAN, from cells of slightly less and more volume with the shape and atoms relaxed, at 0 K", "program": "dft", "known_error": "In our tests of r²SCAN on nine mostly stiff crystals without moments, the gap's dE/d ln V was on average 1.0 eV from the measured one and its dE/dP 7 meV per GPa, though a soft crystal's error per GPa can be many times that."}, "notes": ["The remaining notes are on the crystal's structure and ground state.", "In our tests on compounds of Rh, Ir, Pd, Pt or Au with oxygen or a halogen, the gap in r²SCAN was typically 30 to 50% narrower than HSE06's, which may itself be too wide."], "caution": "Some of these results are doubtful; see the notes after them.", "values": {"gap_slope_with_pressure_meV_per_GPa": -3.2, "gap_slope_with_log_volume_eV": 0.31, "least_direct_gap_slope_with_log_volume_eV": null, "hydrostatic_bulk_modulus_GPa": 98.3}, "structure": {"cell": {"a": 3.309, "b": 13.297, "c": 10.473}, "sites": [["Sr", "4a", 0, 0.1047, 0], ["Sr", "4a", 0, 0.1464, 0.3796], ["Ga", "4a", 0, 0.4719, 0.229], ["Rh", "4a", 0, 0.2128, 0.6626], ["O", "4a", 0, 0.0589, 0.6473], ["O", "4a", 0, 0.2814, 0.0399], ["O", "4a", 0, 0.3177, 0.2811], ["O", "4a", 0, 0.3775, 0.6805], ["O", "4a", 0, 0.4936, 0.8974]], "relaxed_in": "r²SCAN", "starting_structure": "a calculated one from the Alexandria database"}, "ground_state": {"method": "r²SCAN", "program": "dft", "energy_above_hull_meV_per_atom": 46, "band_gap_eV": 1.61, "magnetic_order": "none"}, "notes_on_the_results": {"notes": ["With 2% less and more volume (steps of 0.02 in ln V), and the shape and atoms relaxed, the pressure changes by +2.14 and −1.80 GPa, which is a bulk modulus of 98.3 GPa. Each 1% of volume changes a by 0.20%, b by 0.06% and c by 0.74%.", "The r²SCAN gap changes by −9 meV when squeezed and by +3 meV when stretched, so dE/d ln V is 0.31 eV and dE/dP is −3.2 meV per GPa. The two sides differ, so that slope is rough.", "The least direct gap changes by −6 meV when squeezed and by −3 meV when stretched. Those make no single slope. The squeezed side alone gives a dE/d ln V of 0.28 eV and the stretched side −0.13, and neither counts as a result.", "A slope of under 1 eV in the volume is within the method's error, so even its sign is unsure."]}, "run_times": {"this_property": ["r²SCAN relaxation in a fixed cell, 6 runs (18 atoms, 180 k-points): from 15 s (2 steps) to 70 s (6 steps) on 16 vCPUs, summing to 3.2 min.", "r²SCAN single point with band energies, 3 runs (18 atoms, 81 k-points, bands at 29 k-points): 22 to 29 s each on 4 vCPUs, summing to 79 s.", "Together these used 56 vCPU-minutes."]}}